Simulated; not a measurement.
{"formula": "AgHg2TcF6", "space_group": "P2/m", "property": "relaxed structure and formation energy", "method": {"name": "r²SCAN", "program": "dft", "known_error": "On oxides and halides in our tests, it missed measured formation enthalpies by 0.07 eV per atom and volumes by 1% on average. Its competing phases and elements may have used any of our builds. Put on one zero, their energies agreed within 0.13 meV per atom in nine of ten, but about one magnetic run in fifty ended in another state."}, "notes": ["A learned potential took the relaxation's first steps, and DFT finished it. No distortion of lower symmetry was looked for, except any that an order of spins or orbitals brings, so the crystal may be unstable against one.", "The values with spin–orbit coupling rest on a further run, with no atom moved and the spins started along c. All the others leave it out.", "The hull is built from a list of measured and predicted phases of these elements, in the same method. Most of those were relaxed by a learned potential and then loosely by DFT, which in a few left the potential's cell as it was.", "In our tests the cohesive energies of 22 transition metals missed by 0.4 eV per atom on average, and a compound carries its elements' errors in proportion.", "The density takes Tc's mass number as 98.", "The states at the Fermi level are averaged over about 0.1 eV.", "A label such as F1 counts that element's sites, in the structure's order.", "Our list of phases has no other structure of this formula, so none was compared.", "Technetium has no stable isotope, so this crystal is radioactive.", "Without a U, r²SCAN can turn an insulating oxide or halide with moments into a metal.", "r²SCAN can give a metal moments that are too large, or that the real one lacks, and can choose the wrong order."], "caution": "Some of these results are doubtful; see the notes after them.", "structure": {"cell": {"a": 5.444, "b": 5.587, "c": 6.06, "beta": 99.79}, "sites": [["Ag", "1a", 0, 0, 0], ["Hg", "2m", 0.2471, 0, 0.4757], ["Tc", "1e", 0.5, 0.5, 0], ["F", "2n", 0.3236, 0.5, 0.2485], ["F", "4o", 0.2756, 0.254, 0.8562]], "relaxed_in": "r²SCAN", "before_relaxation": {"source": "a calculated one from the Alexandria database", "space_group": "Cmmm", "cell": {"a": 5.855, "b": 10.284, "c": 6.39}, "sites": [["Ag", "2a", 0, 0, 0], ["Hg", "4i", 0, 0.2736, 0], ["Tc", "2c", 0.5, 0, 0.5], ["F", "4j", 0, 0.3142, 0.5], ["F", "8o", 0.2733, 0, 0.2755]]}}, "values": {"formation_energy_eV_per_atom": -1.747, "energy_above_hull_meV_per_atom": 0, "cohesive_energy_eV_per_atom": 3.28, "band_gap_eV": 0.0, "states_at_fermi_level_per_eV_per_atom": 0.14, "unenhanced_sommerfeld_coefficient_mJ_per_K2_per_mol_of_atoms": 0.34, "density_g_per_cm3": 6.59, "volume_Å3_per_atom": 18.16, "magnetic_order": "ferromagnetic", "kind_of_order_is_decided_in_this_method": false, "net_moment_μB_per_formula_unit": 2.84, "formation_energy_with_spin_orbit_eV_per_atom": -1.738, "band_gap_with_spin_orbit_eV": 0.0, "states_at_fermi_level_with_spin_orbit_per_eV_per_atom": 0.14, "dimensions_of_bonding": 3, "is_polar": false, "nearest_neighbours_Å": {"Tc–F": 1.92, "Ag–F": 2.34, "Hg–F": 2.69}, "neighbours": {"Ag": "4 F at 2.34 Å and 2 Hg at 2.97 Å [AgF₄ square, angles 75 to 105°]", "Hg": "4 F (2 at 2.69 and 2 at 3.17 Å), 2 Hg at 2.72 and 2.76 Å and 1 Ag at 2.97 Å [HgF₄, all to one side, with angles of 64, 85, 123 and 148°; 2 more F at 3.49 Å]", "Tc": "6 F (2 at 1.92 and 4 at 1.94 Å) [TcF₆ octahedron]", "F1": "1 Tc at 1.92 Å and 2 Hg at 3.17 Å", "F2": "1 Tc at 1.94 Å, 1 Ag at 2.34 Å (Tc–F–Ag 131°) and 1 Hg at 2.69 Å"}, "shortest_distances_of_other_pairs_Å": {"Ag–Tc": 3.9}, "lowest_mixture_of_other_formulas": [{"formula": "Ag2TcF6", "space_group": "P4_2/mnm", "share_of_atoms": 0.45, "formation_energy_eV_per_atom": -1.924, "structure_is_from": "OQMD"}, {"formula": "TcF4", "space_group": "Fdd2", "share_of_atoms": 0.25, "formation_energy_eV_per_atom": -2.376, "structure_is_from": "our own calculations"}, {"formula": "HgF", "space_group": "I4/mmm", "share_of_atoms": 0.2, "formation_energy_eV_per_atom": -1.358, "structure_is_from": "the Materials Project"}, {"formula": "Hg", "share_of_atoms": 0.1}], "energy_above_that_mixture_meV_per_atom": -16}, "notes_on_the_results": {"notes": ["The crystal's relaxation began in space group Cmmm with 10 atoms in the primitive cell, and didn't keep that symmetry.", "Through its 4 F, Ag shares edges with 2 Hg, and corners with 4 Tc. Through its 4 F, Hg shares an edge with 1 Ag, and corners with 2 Hg (Hg–F–Hg 123°) and 4 Tc. Through its 6 F, Tc shares corners with 4 Ag and 8 Hg.", "The formation energy is relative to fcc Ag, solid Hg, hcp Tc and F₂ molecules.", "The magnetic order is undecided, since the lowest states are too close to rank with confidence."]}, "run_times": {"relaxation_and_ground_state": ["The learned potential PET-MAD, first guess at the structure, which DFT may not use (10 atoms): 12 s on 4 vCPUs (AMD EPYC).", "r²SCAN single point, 13 runs (10 atoms): from 13 s (144 k-points, light settings) to 32 s (192 k-points, spin-polarised, light settings) on 4 vCPUs (Intel Xeon), summing to 5.1 min.", "r²SCAN single point, 22 runs (spin-polarised): from 6 s (20 atoms, 72 k-points, light settings) to 60 s (20 atoms, 288 k-points) on 16 vCPUs, summing to 8.3 min.", "r²SCAN relaxation, 11 runs (spin-polarised): from 21 s (10 atoms, 192 k-points, 8 steps) to 3.7 min (20 atoms, 288 k-points, 18 steps) on 16 vCPUs (Intel Xeon), summing to 17 min.", "r²SCAN single point with band energies (10 atoms, 480 k-points, bands at 346 k-points, spin-polarised): 20 s on 16 vCPUs (AMD EPYC).", "r²SCAN single point with density of states (10 atoms, 120 k-points, 960-point k-mesh for the density of states, spin-polarised): 20 s on 16 vCPUs (Intel Xeon).", "r²SCAN+SOC single point with density of states (10 atoms, 120 k-points, 960-point k-mesh for the density of states): 68 s on 16 vCPUs (Intel Xeon).", "Together these used 7.5 vCPU-hours."]}}